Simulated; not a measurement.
{"formula": "Mg6GeO8", "space_group": "Fm-3m", "property": "doping limits", "method": {"name": "r²SCAN supercells of the charged native defects, at one k-point, corrected for their size, and set against HSE06's band edges", "program": "VASP 6.6.1, with our DFT code for the band edges and the permittivity, and pydefect 0.10.1 for the correction", "known_error": "Where two crystals' limits differed by 0.75 eV or more, the one with the lower value had reached the higher measured carrier density in 26 of 26 p-type pairs, mostly against three oxides, and 36 of 47 n-type ones, and in wide gaps the limits can be too hopeful by 0.7 eV or more."}, "notes": ["The limits are from vacancies of Mg, Ge and O; interstitial Mg, Ge and O; the antisites O on Mg, O on Ge, Mg on O, Ge on O, Ge on Mg and Mg on Ge. Net charges are in brackets, with any spin. With its electrons paired, each is taken at its usual charges, or, if it has none, at growing charges of both signs, up to one that is too great for it, and beyond 4 only as far as its ions' full charges lead. Unpaired electrons are tried where one of those states has a level for them. A listed state needn't be the defect's stable one anywhere in the gap, and at a high charge may include carriers that the host traps beside it. The supercell has 90 atoms, and its images lie 10.3 Å apart. There, at one mean-value k-point, away from Γ, VASP relaxed 93 defect structures with PBEsol, and then, with r²SCAN, each defect's best at each charge that it held. A relaxation stops, often at its first step in the second functional, once it is predicted to gain under 4 meV more in the first or 8 meV in the second, and that gain is counted. One that runs out of steps may have up to 50 meV left. The size correction (after Kumagai and Oba) uses a static permittivity of 8.7.", "A limit is the Fermi level at which the first of these native defects costs nothing, and says nothing of whether a dopant dissolves or is shallow.", "The remaining notes are on the crystal's structure and ground state.", "The gap in r²SCAN is typically 20 to 30% too narrow, by our tests."], "caution": "Some of these results are doubtful; see the notes after them.", "values": {"host_band_gap_eV": 6.18, "p_type_limit_above_valence_band_eV": 2.11, "n_type_limit_below_conduction_band_eV": 1.26, "growth_for_these_limits": "the best for each doping"}, "structure": {"cell": {"a": 8.386}, "sites": [["Mg", "24d", 0, 0.25, 0.25], ["Ge", "4a", 0, 0, 0], ["O", "8c", 0.25, 0.25, 0.25], ["O", "24e", 0.2274, 0, 0]], "relaxed_in": "r²SCAN", "starting_structure": "a calculated one from the Alexandria database"}, "ground_state": {"method": "r²SCAN", "program": "our DFT code", "energy_above_hull_meV_per_atom": 11, "magnetic_order": "none"}, "notes_on_the_results": {"notes": ["Aligned by the mean electrostatic potential, HSE06's valence-band top lies 0.83 eV below r²SCAN's, and its conduction-band bottom 0.21 eV above r²SCAN's, whose gap is 5.15 eV with the supercell's settings. The chemical potentials are bounded by the crystal's competing phases, calculated in our DFT code with r²SCAN at 0 K, and by O₂ at 1000 K and 1 bar, with free energies from CODATA and the NIST-JANAF tables. Any lower form of its own formula is ignored. These energies put the crystal 11 meV per atom above its competing phases of other formulas, which is within the functional's error, so it is taken as level with them, which narrows the chemical potentials' range or fixes them.", "p-type limit: 2.11 eV, counted from the valence-band top into the gap. With the Fermi level there, interstitial Mg (2+) costs nothing. This is with chemical potentials, counted from the elements at 0 K, of −4.85 eV for Mg, −3.88 eV for Ge and −1.10 eV for O, in equilibrium with O₂ gas at 1000 K and 1 bar, solid MgO from the Materials Project and solid Mg₂GeO₄ from the Materials Project.", "In that growth, with the Fermi level at the valence-band top, the formation energies, in the order in which the donors would pin it, are −4.21 eV for interstitial Mg (2+), −6.43 eV for interstitial Ge (4+), −3.02 eV for Ge on Mg (2+), −3.72 eV for Mg on O (4+), −4.53 eV for Ge on O (6+), −2.09 eV for interstitial Ge (3+, spin 1/2), −1.37 eV for the O vacancy (2+), −3.24 eV for Ge on O (5+, spin 1/2), −1.69 eV for Mg on O (3+, spin 1/2), −1.92 eV for Ge on O (4+), 0.15 eV for interstitial Ge (2+), 1.04 eV for Ge on O (3+, spin 1/2), 0.93 eV for Mg on O (2+), 1.30 eV for Ge on Mg (+, spin 1/2), 1.49 eV for the O vacancy (+, spin 1/2), 1.65 eV for interstitial Mg (+, spin 1/2), 4.40 eV for Ge on O (2+), 4.63 eV for O on Mg (2+), 4.92 eV for O on Mg (+, spin 1/2), 6.14 eV for Mg on O (+, spin 1/2) and 8.93 eV for Ge on O (+, spin 1/2). Interstitial Mg (2+) has 6 O at 2.14 Å.", "n-type limit: 1.26 eV, counted from the conduction-band bottom into the gap. With the Fermi level there, the Mg vacancy (2−) costs nothing. This is with chemical potentials, counted from the elements at 0 K, of −2.90 eV for Mg, 0.00 eV for Ge and −3.04 eV for O, in equilibrium with elemental Ge, solid MgO from the Materials Project and solid Mg₂GeO₄ from the Materials Project.", "In that growth, with the Fermi level at the conduction-band bottom, the formation energies, in the order in which the acceptors would pin it, are −2.52 eV for the Mg vacancy (2−), −2.50 eV for Mg on Ge (2−), −1.58 eV for the Ge vacancy (4−), 0.57 eV for the Ge vacancy (3−, spin 1/2), 2.35 eV for O on Mg (4−), 4.02 eV for O on Ge (6−), 3.87 eV for O on Ge (5−, spin 1/2), 2.36 eV for O on Mg (3−, spin 1/2), 3.26 eV for O on Ge (4−), 2.99 eV for O on Mg (2−), 1.51 eV for Mg on Ge (−, spin 1/2), 3.26 eV for interstitial O (2−), 5.14 eV for O on Ge (3−, spin 1/2), 8.09 eV for Ge on O (4−), 6.90 eV for Ge on O (3−, spin 1/2), 2.61 eV for the Mg vacancy (−, spin 1/2), 5.87 eV for Ge on O (2−), 7.16 eV for O on Ge (2−, spin 1), 3.93 eV for interstitial O (−, spin 1/2), 5.99 eV for O on Mg (−, spin 1/2), 6.41 eV for Ge on O (−, spin 1/2) and 10.40 eV for O on Ge (−, spin 1/2). Where a defect costs more at a greater charge, by these energies it never takes that charge with the Fermi level in the gap. Around the Mg vacancy (2−), its 6 nearest O (at first 2.10 Å away) move about 0.15 Å outwards.", "HSE06 often falls short in a gap this wide. DD-RSH-CAM, a hybrid whose exact exchange follows the crystal's screening in r²SCAN, puts the band edges 8.3 eV apart, by our DFT code and without spin–orbit coupling. In oxides that is often 0.5 eV or more too wide. With its edges in place of HSE06's, the same defects would give a p-type limit of 3.62 eV and an n-type limit of 1.84 eV. In our tests on four oxides and nitrides, published n-type limits lay within about 0.2 eV of DD-RSH-CAM's, and three p-type ones between the two hybrids'.", "O on Mg (4+), O on Mg (3+), O on Ge (2+) and O on Ge (+) are left out, since each doesn't hold that charge here, and takes electrons from the valence band or from distant atoms. Mg on O (2−) and Mg on O (−) are left out, since each doesn't hold that charge here, and gives electrons to the conduction band or to distant atoms. Whether a defect holds a charge was tested only in PBEsol or r²SCAN, so a state that is left out might be held with the Fermi level between r²SCAN's band edge and HSE06's. A hole or an electron in a wide orbital that is made of a band's own states is taken to move with that band's edge from r²SCAN to HSE06. The formation energies above include that change, which is 0.21 eV for interstitial Mg (+, spin 1/2) and 0.83 eV for the Mg vacancy (−, spin 1/2)."]}, "run_times": {"this_property": ["Our DFT code, r²SCAN single point (15 atoms, 4×4×4 k-mesh): 4 s on 4 vCPUs (AMD EPYC).", "Our DFT code, HSE06 single point with band energies (15 atoms, 4×4×4 k-mesh, bands at 1 k-point): 19 s on 16 vCPUs (AMD EPYC).", "Our DFT code, r²SCAN single point with band energies (15 atoms, 5×5×5 k-mesh, bands at 4 k-points): 4 s on 4 vCPUs (AMD EPYC).", "Our DFT code, r²SCAN DFPT Γ-point phonons, permittivity and Born charges with their ground state (15 atoms, 4×4×4 k-mesh, further k-points of its own for the field's response): 16 s on 16 vCPUs (AMD EPYC).", "pydefect, finite-size charge corrections, 137 runs: 2 to 4 s each on 4 vCPUs, summing to 6.0 min.", "Our DFT code, r²SCAN DFPT permittivity and Born charges with their ground state (15 atoms, 4×4×4 k-mesh, further k-points of its own for the field's response): 17 s on 4 vCPUs (Intel Xeon).", "Our DFT code, RPA@r²SCAN dielectric matrix at one q-point with its ground state (15 atoms, 4 k-points, 1,324 empty bands, 150 eV screening cutoff): 11 s on 16 vCPUs (AMD EPYC).", "Our DFT code, DD-RSH-CAM single point (15 atoms, 4×4×4 k-mesh): 14 s on 16 vCPUs (AMD EPYC).", "Our DFT code, DD-RSH-CAM's screened stand-in single point with band energies (15 atoms, 4×4×4 k-mesh, bands at 1 k-point): 19 s on 16 vCPUs (AMD EPYC).", "Its runs, timed or not, include those on the perfect crystal, and any on an element, but not those behind its hull of competing phases."]}}